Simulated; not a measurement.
{"formula": "CaCoRuO6", "space_group": "P312", "property": "piezoelectric response", "method": {"name": "PBEsol+U (U = 3.32 eV on Co and 3.5 eV on Ru), from the Berry phases and stresses of strained cells, the Born charges and the vibrations at Γ, at 0 K, in its magnetic order and averaged over that order's domains", "program": "dft", "known_error": "In our tests of r²SCAN on three crystals like wurtzite, d₃₃ was 2 to 20% from the measured one, and a soft crystal's coefficients, or those whose electrons' and atoms' parts largely cancel, can be much further off; none of those tests was on a magnet or was in PBEsol+U."}, "notes": ["The coefficients are the independent ones of one structural domain, in Voigt's notation, with x along a and y in the plane of a and b. e is for a held strain, and d for a free crystal. Both change sign in the inverted crystal.", "The remaining notes are on the crystal's structure and ground state.", "r²SCAN+U can choose the wrong magnetic order, or give one to a crystal that really has none."], "caution": "The crystal's structure or ground state is in some doubt; see the notes after the results.", "structure": {"cell": {"a": 4.986, "c": 4.964}, "sites": [["Ca", "1a", 0, 0, 0], ["Co", "1d", "1/3", "2/3", 0.5], ["Ru", "1f", "2/3", "1/3", 0.5], ["O", "6l", 0.003, 0.3816, 0.7089]], "relaxed_in": "r²SCAN+U (U = 2.3 eV on Co)", "starting_structure": "a calculated one from the Alexandria database"}, "values": {"largest_longitudinal_e_C_per_m2": 0.51, "largest_longitudinal_d_pC_per_N": 6.1, "largest_shear_d_pC_per_N": 14.1, "size_of_hydrostatic_d_pC_per_N": 0.0, "largest_longitudinal_g_mV_m_per_N": 26.7, "largest_thickness_coupling_k2_percent": 0.5, "largest_shear_thickness_coupling_k2_percent": 3.1, "largest_clamped_film_e31f_C_per_m2": 0.9, "largest_harvesting_figure_GPa": 3.6, "e_C_per_m2": {"e14": -0.25, "e22": -0.51}, "d_pC_per_N": {"d14": -10.4, "d22": -6.1}, "elastic_constants_GPa": {"C11": 241, "C12": 132, "C13": 64.4, "C33": 108, "C44": 40.7, "C15": -14.5}}, "ground_state": {"method": "r²SCAN+U", "program": "dft", "energy_above_hull_meV_per_atom": 72, "magnetic_order": "antiferromagnetic"}, "notes_on_the_results": {"notes": ["In r²SCAN+U the gap is under 0.3 eV, so the crystal was relaxed again in PBEsol+U, with a U of 3.32 eV on Co and 3.5 eV on Ru. These results are for that crystal, and the structure that is given is the one from which it began. The new cell is 1.1% smaller, and its gap on the k-mesh is 0.23 eV. Part of any difference from a crystal whose values are in another functional is then the functional's.", "The longitudinal e is largest in size along the lattice's [1 −1 0], at −0.51 C/m². Of that, +0.14 comes from the electrons with the atoms held, and −0.65 from the atoms' shifts, to which the vibration at 629 cm⁻¹ (88% O and 12% Ru, by kinetic energy) gives −0.33.", "A plate's most nearly longitudinal thickness vibration has a coupling k² of up to 0.5%, with the plate's normal along the lattice's [1 −1 0]. Along it, the static permittivity with the cell held is 24.7, and the stiffness against stretching is 241 GPa. A shear thickness vibration's k² is up to 3.1%, with the normal along (x, y, z) = (−0.90, 0.00, 0.44). Its motion is along (x, y, z) = (0.00, 1.00, 0.00), with an e of 0.51 C/m² in size and a stiffness at zero field of 40.3 GPa. The static permittivity along that normal is 23.1.", "In a film that its substrate holds in the plane, the transverse coefficient e₃₁,f, which is the charge on its faces for a stretch in the plane, is up to 0.90 C/m² in size, with the film's normal along the lattice's [1 −1 0]. With that normal, e₃₁,f is +0.90 C/m² for a stretch along (x, y, z) = (0.47, 0.81, −0.35), against +0.03 for one across that. Of the +0.90, −0.51 comes from the electrons with the atoms held, and +1.41 from the atoms' shifts. The harvesting figure e₃₁,f²/ε is up to 3.6 GPa, with the normal along the lattice's [1 −1 0], where the film's relative permittivity is 24.9.", "In size, the largest longitudinal d is 6.1 pC/N, along the lattice's [1 −1 0]. The largest voltage coefficient g of a plate with electrodes on its faces, which is d over the free crystal's permittivity, both along its normal, is 26.7 mV m/N, along the lattice's [1 −1 0]. The largest shear coefficient of any cut is 14.1 pC/N in size, with the field along (x, y, z) = (−0.94, 0.00, 0.35), and the shear in a plane that contains the field. The crystal isn't polar, so an equal pressure on all sides gives no polarisation.", "The remaining notes are on the crystal's structure and ground state.", "The crystal has moments on Ru, which has no U, and in our tests on such compounds so narrow a gap in r²SCAN+U was typically a seventh of HSE06's.", "The ground state leaves out spin–orbit coupling, which is strong on Ru, and can change or remove the moments, and with them the order and any gap."]}, "run_times": {"this_property": ["PBEsol+U single point, 12 runs (18 atoms, spin-polarised): from 8 s (30 k-points, light settings) to 21 s (45 k-points) on 4 vCPUs (AMD EPYC), summing to 2.6 min.", "PBEsol+U single point, 2 runs (18 atoms, spin-polarised): 16 s (196 k-points) and 19 s (240 k-points) on 16 vCPUs (AMD EPYC).", "PBEsol+U search for the lowest filling of the orbitals, 2 runs (18 atoms, 12 k-points, spin-polarised, light settings): 7 s to 2.2 min each on 4 vCPUs (AMD EPYC).", "PBEsol+U relaxation (18 atoms, 96 k-points, spin-polarised, 6 steps): 23 s on 16 vCPUs (AMD EPYC).", "PBEsol+U single point with band energies, 3 runs (18 atoms, 196 k-points, spin-polarised): from 20 s (bands at 46 k-points) to 38 s (bands at 186 k-points) on 16 vCPUs (AMD EPYC), summing to 81 s.", "PBEsol+U DFPT Γ-point phonons, permittivity and Born charges with their ground state (18 atoms, 196 k-points, further k-points of its own for the field's response, spin-polarised): 5.3 min on 16 vCPUs (AMD EPYC).", "PBEsol+U single point with Berry-phase polarisation, 9 runs (18 atoms, 441 k-points, spin-polarised): 26 to 61 s each on 16 vCPUs, summing to 5.5 min.", "Together these used 3.8 vCPU-hours."]}}